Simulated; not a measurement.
{"material": "amorphous Zr₃₉Hf₃₇La₂₄ oxynitride with 29% N", "family": "amorphous high-κ oxides", "design": {"base": "La", "second": "Hf", "second_percent": 37, "third": "Zr", "third_percent": 39, "fourth": null, "fourth_percent": 0, "nitrogen": 29}, "nominal_atomic_percent": {"Hf": 14.0, "La": 9.08, "N": 18.02, "O": 44.13, "Zr": 14.76}, "method": "One cell of this glass, which learned potentials quenched from the melt and DFT then relaxed. One cell's values scatter about the glass's. Springs kept the hot anions from pairing. So fast a quench leaves more disorder than a real glass has, and the composition may really crystallise or unmix. VASP then calculated the cells in r²SCAN+rVV10 at one k-point, without spin. A cell counts as relaxed if no force is over 0.15 eV/Å. A learned potential proposes how the ions follow a strain or a field, and directions in which it slides are pinned. That can leave one cell's modulus a fifth too high. The moduli are Voigt's averages, an upper bound. Neighbours are counted within 1.32 times the cation's usual distance to its three nearest anions, and their means are over the cations. The mean bond length averages each kind of bond's median. The formation energy is from the elements' crystals and molecules, whose runs had their own cutoff and k-meshes, with no correction. The electrons' responses are plain r²SCAN's. The spectrum is of independent electrons on a finer mesh, with the empty bands raised by HSE06's shift. Tauc's line is fitted where α is 30,000 to 200,000 per cm, and no gap is given where it ends well below the cells' lowest transitions. The index is at 633 nm, from ε∞ in a finite field, with that spectrum's dispersion.", "check_against_measurements": {"summary": "Against measurements on dense films and bulk glasses of oxides and oxynitrides, this method's mean error, and its root-mean-square error in a change, were: density 1% low and 5% (45 cases); Young's modulus 18% low and 21% (29 cases); index 1% high and 3% (34 cases); dielectric constant κ 3% low and 37% (76 cases); Tauc gap 13% low and 23% (31 cases, and 1 with no value). Over amorphous materials of all sorts, they were 1% high and 2% for 50 bond lengths, and 1% high and 13% for 53 coordination numbers. No formation energy or thermal conductivity was compared.", "properties": {"density": {"bar": "met", "least_change_taken_as_resolved": "12%"}, "Young's modulus": {"bar": "missed, with an error in a change of 21% (23% among films), against a bar of 11% and 64% for predicting no change", "least_change_taken_as_resolved": "26%"}, "refractive index": {"bar": "missed, with an error in a change of 4.1% among films, against a bar of 3.5% and 19% for predicting no change", "least_change_taken_as_resolved": "7%"}, "dielectric constant κ": {"bar": "missed, with an error in a change of 37% (45% among films), against a bar of 15% and 90% for predicting no change", "least_change_taken_as_resolved": "57%"}, "Tauc gap": {"bar": "missed, with an error in a change of 23%, against a bar of 9% and 39% for predicting no change", "least_change_taken_as_resolved": "26%"}, "mean bond length": {"bar": "missed, with an error in a change of 2.7% among films, against a bar of 2% and 22% for predicting no change", "least_change_taken_as_resolved": "4%"}, "mean coordination number": {"bar": "missed, with an error in a change of 13% (15% among films), against a bar of 10% and 69% for predicting no change", "least_change_taken_as_resolved": "17%"}}}, "known_limit": "In the comparison with measurements, five of nine films with much La or Zr had a calculated κ of 1.6 to 1.8 times the measured one, though two of LaLuO₃ had a third too little. So a rise in κ that comes from adding either may not be real.", "atoms_in_the_cell": {"Hf": 13, "La": 9, "N": 17, "O": 42, "Zr": 14}, "density_g_per_cm3": 7.389, "youngs_modulus_gpa": 103.692, "mean_coordination": 6.25, "mean_bond_length_angstrom": 2.24, "formation_energy_ev_per_atom": -3.104, "static_dielectric_constant": 30.875, "refractive_index": 2.359, "tauc_gap_ev": 3.574, "bulk_modulus_gpa": 112.595, "shear_modulus_gpa": 38.504, "electronic_dielectric_constant": 5.279, "hse06_gap_between_levels_at_gamma_ev": 4.022, "failures": [], "structure_from_the_learned_potential": {"cubic_cell_side_angstrom": 10.914, "positions_angstrom": {"Hf": [[1.212, 10.408, 10.517], [7.4, 0.721, 8.442], [3.191, 10.206, 2.325], [1.626, 0.339, 5.332], [1.088, 2.106, 8.704], [0.477, 4.954, 3.306], [1.846, 2.115, 2.691], [3.616, 8.024, 5.31], [6.985, 10.184, 5.553], [2.866, 9.521, 8.072], [0.417, 8.179, 4.414], [5.67, 5.09, 5.677], [3.863, 4.417, 3.23]], "La": [[9.053, 2.69, 5.857], [8.817, 2.438, 0.188], [4.455, 1.795, 6.49], [5.352, 9.194, 10.785], [5.994, 1.467, 2.845], [3.9, 6.06, 8.841], [6.73, 7.747, 3.075], [4.125, 1.915, 10.476], [1.831, 4.772, 6.396]], "N": [[7.919, 4.759, 9.835], [0.915, 9.098, 8.506], [10.647, 8.923, 0.044], [2.037, 3.789, 4.027], [2.35, 3.362, 9.706], [10.814, 10.09, 5.314], [7.232, 0.477, 10.462], [2.696, 0.352, 9.227], [7.186, 5.96, 4.549], [4.483, 8.406, 8.751], [2.931, 0.709, 3.791], [8.063, 8.467, 6.404], [5.646, 3.726, 3.889], [6.102, 6.025, 7.579], [4.049, 5.581, 1.563], [2.939, 9.863, 6.108], [0.94, 6.648, 2.215]], "O": [[9.059, 10.36, 8.708], [10.788, 9.404, 2.762], [9.572, 4.486, 4.014], [5.665, 1.995, 8.488], [0.687, 3.652, 1.631], [7.334, 8.532, 9.476], [8.332, 2.562, 8.427], [7.467, 5.788, 1.779], [6.676, 3.41, 6.387], [4.594, 8.495, 2.217], [10.887, 0.939, 9.928], [8.129, 8.369, 1.07], [2.91, 7.033, 6.877], [8.235, 2.142, 3.584], [7.773, 10.08, 3.657], [1.865, 0.571, 1.259], [8.931, 4.949, 6.762], [2.089, 6.571, 10.579], [4.044, 4.166, 6.795], [5.553, 8.521, 5.429], [9.354, 0.381, 1.375], [0.211, 1.457, 3.856], [5.917, 6.764, 10.727], [10.901, 3.293, 7.389], [6.884, 3.254, 1.392], [10.585, 7.64, 6.281], [1.934, 1.723, 6.762], [2.43, 8.516, 3.64], [8.446, 0.421, 6.376], [10.587, 3.502, 9.996], [0.751, 5.549, 8.704], [4.144, 6.065, 4.56], [10.024, 6.237, 0.21], [4.678, 0.144, 1.301], [6.143, 10.358, 7.473], [9.388, 6.926, 8.741], [3.675, 2.797, 1.89], [9.5, 7.393, 3.764], [5.745, 0.718, 4.972], [5.127, 4.163, 9.866], [2.644, 9.075, 0.598], [1.002, 6.191, 4.824]], "Zr": [[9.648, 0.106, 3.335], [6.331, 8.106, 7.712], [9.737, 4.748, 8.58], [9.89, 9.419, 7.04], [1.204, 4.595, 10.767], [7.62, 4.31, 3.256], [10.138, 7.72, 1.656], [8.753, 9.99, 10.699], [2.8, 7.227, 1.581], [6.617, 3.936, 8.401], [0.331, 7.466, 9.526], [5.827, 4.945, 0.68], [8.809, 6.66, 5.678], [8.038, 6.737, 10.381]]}}, "structure_relaxed_by_dft": {"cubic_cell_side_angstrom": 10.897, "positions_angstrom": {"Hf": [[1.229, 10.391, 10.486], [7.392, 0.725, 8.434], [3.179, 10.195, 2.317], [1.603, 0.366, 5.315], [1.094, 2.129, 8.732], [0.44, 4.945, 3.323], [1.805, 2.119, 2.663], [3.6, 8.007, 5.266], [6.941, 10.167, 5.543], [2.869, 9.515, 8.04], [0.398, 8.18, 4.409], [5.646, 5.064, 5.677], [3.852, 4.412, 3.213]], "La": [[9.046, 2.678, 5.87], [8.837, 2.426, 0.215], [4.446, 1.732, 6.544], [5.385, 9.2, 10.778], [5.993, 1.447, 2.844], [3.845, 6.013, 8.839], [6.749, 7.738, 3.058], [4.13, 1.932, 10.488], [1.832, 4.743, 6.363]], "N": [[7.906, 4.742, 9.852], [0.92, 9.122, 8.485], [10.656, 8.888, 0.02], [2.013, 3.805, 4.001], [2.338, 3.385, 9.755], [10.758, 10.096, 5.27], [7.221, 0.454, 10.46], [2.707, 0.393, 9.187], [7.172, 5.949, 4.556], [4.477, 8.389, 8.755], [2.903, 0.722, 3.768], [8.035, 8.46, 6.372], [5.649, 3.735, 3.874], [6.093, 6.005, 7.577], [4.073, 5.595, 1.569], [2.943, 9.865, 6.071], [0.969, 6.551, 2.159]], "O": [[9.045, 10.346, 8.692], [10.759, 9.362, 2.744], [9.538, 4.469, 4.111], [5.675, 2.008, 8.508], [0.556, 3.605, 1.65], [7.325, 8.519, 9.425], [8.334, 2.559, 8.429], [7.523, 5.762, 1.791], [6.666, 3.39, 6.365], [4.602, 8.513, 2.261], [10.86, 0.923, 9.923], [8.157, 8.335, 1.038], [2.902, 7.056, 6.861], [8.263, 2.101, 3.559], [7.718, 10.067, 3.639], [1.859, 0.577, 1.246], [8.85, 4.921, 6.797], [2.102, 6.58, 10.537], [4.036, 4.153, 6.818], [5.532, 8.512, 5.414], [9.37, 0.38, 1.376], [0.205, 1.47, 3.871], [5.952, 6.788, 10.76], [10.885, 3.288, 7.366], [6.886, 3.249, 1.394], [10.554, 7.642, 6.281], [1.933, 1.735, 6.75], [2.396, 8.489, 3.606], [8.415, 0.411, 6.371], [10.589, 3.477, 9.97], [0.772, 5.529, 8.663], [4.118, 6.038, 4.569], [10.074, 6.179, 0.133], [4.679, 0.158, 1.305], [6.089, 10.387, 7.449], [9.366, 6.913, 8.689], [3.642, 2.808, 1.892], [9.506, 7.335, 3.738], [5.706, 0.725, 4.962], [5.133, 4.181, 9.858], [2.672, 9.075, 0.579], [0.985, 6.196, 4.82]], "Zr": [[9.613, 0.12, 3.348], [6.286, 8.083, 7.688], [9.735, 4.726, 8.574], [9.847, 9.419, 7.018], [1.154, 4.631, 10.818], [7.62, 4.293, 3.26], [10.159, 7.676, 1.63], [8.779, 9.985, 10.685], [2.821, 7.228, 1.576], [6.62, 3.945, 8.389], [0.338, 7.442, 9.446], [5.854, 4.957, 0.68], [8.796, 6.623, 5.683], [8.044, 6.735, 10.333]]}}, "run_times": ["melt and quench on the learned potential PET-MAD-S 1.6 (with VASP's single points, to correct its pressure), 6 runs (95 to 103 atoms): 7,395 to 11,347 s each on 4 vCPUs (AMD EPYC).", "r²SCAN+rVV10 relaxation in VASP, 6 runs (95 to 103 atoms): 653 to 7,182 s each on 16 vCPUs (AMD EPYC, Intel Xeon).", "r²SCAN response to a field in VASP, 4 runs (95 to 103 atoms): 2,577 to 4,084 s each on 16 vCPUs (AMD EPYC, Intel Xeon).", "r²SCAN+rVV10 force constants in VASP, 4 runs (95 to 103 atoms): 676 to 1,182 s each on 16 vCPUs (AMD EPYC, Intel Xeon).", "r²SCAN+rVV10 elastic constants in VASP, 6 runs (95 to 103 atoms): 1,308 to 3,447 s each on 16 vCPUs (AMD EPYC, Intel Xeon).", "HSE06 levels in VASP, 4 runs (95 to 103 atoms): 206 to 452 s each on 16 vCPUs (AMD EPYC, Intel Xeon).", "r²SCAN optical spectrum in VASP, 4 runs (95 to 103 atoms): 954 to 1,739 s each on 16 vCPUs (AMD EPYC)."]}